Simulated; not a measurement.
{"formula": "Zr20Sn13", "space_group": "P2/m", "property": "orbital make-up of the electronic states", "method": {"name": "r²SCAN, with Löwdin's projections of the states", "program": "our DFT code", "known_error": "In our tests on 61 crystals, our DFT code and VASP agreed within 0.05 eV on a centre and 1 point on a share nine times in ten, but another choice of orbitals often changes a share by 10 to 60% of itself, and typically moves a centre by 0.1 eV, or by 0.3 for an early metal's d and 0.7 for a metal's p."}, "notes": ["Our DFT code projects the states on free atoms' orbitals, made orthogonal by Löwdin's method, and our own script averages over energy, so counts and shares are approximate.", "A shell's centre is the mean energy of the middle 80% of its filled states, over all its element's atoms, and its marks are the means around their 10% and 90% points. Its count includes its share of the bonds, so a formally empty shell has one too.", "Energies are from the Fermi level, and states are counted down to −17 eV. A shell may have gaps between its marks, so its centre is a mean and needn't be a level. Weight in a distant band can pull a mark far out, and the centre too.", "Densities of states are of both spins, and are converged to about 5%, except beside narrow peaks and in dips. Those at the Fermi level are averaged over about 0.1 eV, so beside a steep edge they take in its tail.", "The rest of the states lies in shells that aren't named, such as most elements' outer s, or in no orbital, as between the atoms. Most metals' empty p shells aren't projected on, so their neighbours' counts and shares take in part of that weight.", "These states are calculated without spin–orbit coupling, which would split Sn 5p."], "values": {"filled_shells": {"Zr 4d": {"electrons_per_atom": 3.1, "centre_eV": -1.63, "lower_mark_eV": -4.9, "upper_mark_eV": -0.3}, "Sn 5s": {"electrons_per_atom": 1.3, "centre_eV": -7.85, "lower_mark_eV": -8.9, "upper_mark_eV": -5.4}, "Sn 5p": {"electrons_per_atom": 3.0, "centre_eV": -2.63, "lower_mark_eV": -4.6, "upper_mark_eV": -1.2}}, "states_at_the_fermi_level_per_eV_per_atom": 0.53, "mean_states_per_eV_per_atom_in_ranges_from_the_fermi_level": {"−1.5 to 0 eV": 0.88, "−0.3 to 0 eV": 0.63, "0 to 0.3 eV": 0.47, "0 to 1.5 eV": 0.6}, "shares_at_the_fermi_level_percent": {"Zr 4d": 88, "Sn 5p": 7, "the rest": 5}, "states_at_the_fermi_level_per_eV_per_atom_of_its_element": {"Zr 4d": 0.77, "Sn 5s": 0.005, "Sn 5p": 0.09}}, "structure": {"cell": {"a": 5.865, "b": 14.881, "c": 8.602, "beta": 89.92}, "sites": [["Zr", "2i", 0, 0.3344, 0], ["Zr", "2j", 0.5, 0.3344, 0], ["Zr", "2k", 0, 0.1676, 0.5], ["Zr", "2l", 0.5, 0.1669, 0.5], ["Zr", "2m", 0.2699, 0, 0.2677], ["Zr", "2n", 0.2506, 0.5, 0.7515], ["Zr", "4o", 0.2491, 0.3788, 0.3763], ["Zr", "4o", 0.2673, 0.1364, 0.8666], ["Sn", "1a", 0, 0, 0], ["Sn", "2m", 0.2406, 0, 0.6142], ["Sn", "2n", 0.2496, 0.5, 0.1092], ["Sn", "4o", 0.2423, 0.198, 0.1971], ["Sn", "4o", 0.2515, 0.3086, 0.6919]], "relaxed_in": "r²SCAN", "starting_structure": "a calculated one from the Materials Project"}, "ground_state": {"method": "r²SCAN", "program": "our DFT code", "energy_above_hull_meV_per_atom": 3, "magnetic_order": "none"}, "notes_on_the_results": {"notes": ["Within 1.5 eV of the Fermi level the density of states, per eV and atom and averaged over about 0.1 eV, is highest (1.25) at −1.45 eV. It stays above half of that from −1.78 to −0.18 eV, which reaches beyond those 1.5 eV. Within 1.5 eV of the Fermi level it is lowest (0.45) at +0.15 eV."]}, "run_times": {"this_property": ["Our DFT code, r²SCAN single point with density of states (33 atoms, 72 k-points, 440-point k-mesh for the density of states): 8.4 min on 16 vCPUs (Intel Xeon)."]}}